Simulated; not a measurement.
{"formula": "Rh13Pt3", "space_group": "Amm2", "property": "Bader charges", "method": {"name": "r²SCAN, with Bader's analysis of the density", "program": "our DFT code", "known_error": "In our tests on over 100 crystals, our DFT code's and VASP's mean charges of an element differed by 0.01 e in the median, and by about 0.3 e at most, in perchlorates, where our DFT code's match a calculation with all the electrons."}, "notes": ["Sites are numbered by element in the order of the structure's list, and are given only where an element's atoms differ by 0.05 e or more.", "A Bader charge is not an oxidation state: in a salt it's usually smaller, and in an alloy it also counts how the atoms share the space.", "Our own script averages the atoms' charges, and gives any maximum of the density on a bond between two like atoms of a non-metal or metalloid to those atoms.", "Electrons between the atoms, as in an electride, count as an atom's unless the density has a maximum there.", "The values leave out spin–orbit coupling."], "structure": {"cell": {"a": 7.652, "b": 7.653, "c": 7.654}, "sites": [["Rh", "2a", 0, 0, 0], ["Rh", "2a", 0, 0, 0.4938], ["Rh", "2b", 0.5, 0, 0.4947], ["Rh", "4c", 0.2477, 0, 0.249], ["Rh", "4d", 0, 0.2473, 0.2471], ["Rh", "4e", 0.5, 0.2478, 0.2477], ["Rh", "8f", 0.2481, 0.2489, 0.4972], ["Pt", "2b", 0.5, 0, 1], ["Pt", "4c", 0.2479, 0, 0.7459]], "relaxed_in": "r²SCAN", "starting_structure": "a calculated one from the Alexandria database"}, "values": {"mean_charges_e": {"Rh": 0.06, "Pt": -0.28}, "charges_of_unlike_sites_e": {"Rh1": 0.05, "Rh2": 0.07, "Rh3": 0.05, "Rh4": 0.04, "Rh5": 0.06, "Rh6": 0.09, "Rh7": 0.07}, "mean_basin_volumes_Å3": {"Rh": 13.6, "Pt": 15.6}}, "ground_state": {"method": "r²SCAN", "program": "our DFT code", "energy_above_hull_meV_per_atom": 3, "magnetic_order": "none"}, "run_times": {"this_property": ["Our DFT code, r²SCAN single point with Bader charges (16 atoms, 392 k-points): 51 s on 16 vCPUs (Intel Xeon)."]}}